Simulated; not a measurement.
{"film": "amorphous In–Zn oxide (In:Zn = 1:1)", "defect": "an oxygen vacancy", "method": "Plane-wave PAW DFT in VASP 6.6.1, with the potentials In_d, Ga_d_GW, Zn, O and H, at 450 eV, in a periodic amorphous cell of about 72 metal atoms, made self-consistent at the one k-point (¼, ¼, ¼). Each run begins with a rough one in PBEsol, which in a charged cell gives a BRMIX warning, as it starts from neutral atoms. Every run is a single point at a structure that r²SCAN relaxed in our DFT code, in a cell that a learned potential had quenched. A defect's structure is a minimum from a search about one site. It needn't be the lowest there, nor its charge the stable one. The cell has one defect for about 100 O, and a uniform background cancels any charge. Its O are matched to the perfect film's by the least movement, which also names any vacant site, and a distance from the defect is from the nearest of that site and its H. r²SCAN and LAK are meta-GGAs, and HSE06 is a screened hybrid. A quadrupole coupling, as NMR sees it, is C_Q = eQV_zz/h, where V_zz is the largest principal value in size of the electric field gradient at the nucleus, with the atoms at rest and no spin. η is that tensor's asymmetry, from 0 to 1, and near 1 the sign of C_Q means little. Q is 2.85783 for ²H, −25.58 for ¹⁷O, 772 for ¹¹⁵In, 107 for ⁷¹Ga and 122 for ⁶⁷Zn, in mb (Pyykkö, Mol. Phys. 116, 1328, 2018), the last good to 8%. The cores are frozen, so their polarisation is left out. The atoms described are any H, any hydroxyl's O, the nearest metal to any H on metal and, where electrons are trapped, the nearby metal or pair of metals whose spheres gain most s electrons in r²SCAN. Beside an H, those must also match the metals that hold the electrons in our DFT code. If that leaves no O or no metal, the most changed one is added, which is that within 4 Å whose 1s level the defect moves most, up or down. In, Ga and Zn count as bonded to O within 2.65, 2.35 and 2.5 Å, and to H within 2.45, 2.2 and 2.25, and H to O within 1.3.", "film's_making": "The film is modelled by 7 cubic, periodic and stoichiometric cells of 162 atoms, with no surface and no hydrogen of their own. A learned potential cooled each from a melt, at 10 K/ps from 1,900 to 700 K, at no pressure. 5 more of this film's cells were dropped for beginning to crystallise. r²SCAN relaxed the cells to zero pressure, though a cube keeps a shear stress of about 1 GPa, and aged them: it put a vacancy (neutral, and +2) or a proton at each O, or a hydride beside each metal atom, relaxed, undid that and relaxed again, and kept any form that was over 0.04 eV lower with no O–O or metal–metal bond. A wider search can still find lower ones. A sputtered or ALD film isn't made so, and its structure may differ.", "known_errors": "Against PySCF's r²SCAN with all electrons in 11 small molecules, the gradients at In, Ga and Zn were on average 10 to 12% too small with the usual potentials, and 2 to 4% with semicore ones, which free the next s and p shells. With either they were about 4% too small at O, and 3% too large at H. In four cells of amorphous InGaZnO₄, semicore potentials raised In's by 10%, Ga's by 9% and Zn's by 4%. No value here is corrected for that. In five defects' cells with the usual potentials, a cutoff of 600 eV or four k-points moved an element's in r²SCAN by under 1% on average. No larger cell was tried, and no second code has repeated a film.", "lab_check": "Against seven measured couplings of Zn, Ga and O in crystalline oxides and hydroxides, r²SCAN's median miss was 20%, which misses our bar of 15%, LAK's 20% and HSE06's 18%. r²SCAN's were 20 to 26% too small at three Ga, 43% at the one Zn, and up to 17% too large at three O. With semicore potentials, which we tried afterwards, its median miss was 18%. We found none at In or H, or in a film.", "series": "Quadrupole couplings: oxygen vacancies in amorphous In–Zn oxide (In:Zn = 1:1)", "cell": {"name": "cell 7, site 151, from a later search", "atoms_with_no_defect": "In36 Zn36 O90", "side_Å": 12.81, "film's_density_g/cm³": 6.32}, "charge": "+2", "metals_about_the_vacant_site_in_the_perfect_film": "In2Zn2", "atoms_within_4_Å_of_the_defect_or_described_below,_by_their_numbers_in_this_cell,_xyz_in_Å": "the vacant site: 0.00 0.00 0.00; Zn 41: 0.00 -0.63 -2.32; O 100: -0.05 -2.27 0.80; In 16: 1.97 -1.40 0.41; O 138: 1.81 -0.72 -1.67; O 150: -2.70 -0.43 -0.06; Zn 61: 0.65 2.67 0.09; In 23: -1.84 -1.47 1.58; Zn 63: 0.51 0.76 2.71; O 142: -1.35 0.30 2.53; Zn 59: -2.50 1.52 0.19; O 75: 1.62 -0.85 2.49; O 88: 1.58 2.18 -1.52; O 147: -1.18 2.80 0.78; O 87: 3.14 0.60 0.55; O 124: 1.15 2.45 1.95; O 149: -0.79 -2.32 -2.30; Zn 43: -0.13 -3.39 -0.80; Zn 47: -2.60 -2.01 -1.39; O 89: -0.47 0.68 -3.57; In 4: 3.34 0.86 -1.50; O 95: 1.88 -3.24 -0.87; O 103: -2.33 2.61 -1.67", "nuclei": [{"nucleus": "¹⁷O of atom 138", "is": "the most changed O within 4 Å", "neighbours_(and_how_many_O_each_metal_has)": "Zn at 1.93 Å (3 O), In at 2.19 Å (6 O), In at 2.20 Å (6 O), In at 2.32 Å (5 O)", "from_the_defect_Å": 2.56, "in_the_perfect_film": "Zn at 2.05 Å (4 O), In at 2.12 Å (6 O), In at 2.15 Å (5 O), In at 2.31 Å (7 O)", "moved_from_there_Å": 0.24, "in_the_perfect_film_in_r²SCAN": {"C_Q_MHz": -1.95, "η": 0.54}, "C_Q_MHz": {"r²SCAN": 2.42, "LAK": 2.4, "HSE06": 2.43}, "η": {"r²SCAN": 0.41, "LAK": 0.3, "HSE06": 0.46}}, {"nucleus": "⁶⁷Zn of atom 41", "is": "the most changed metal within 4 Å", "neighbours": "O at 1.87, 1.87 and 1.93 Å; nearest metal In at 3.04 Å", "from_the_defect_Å": 2.4, "in_the_perfect_film": "O at 1.95, 1.96, 1.97 and 2.05 Å; nearest metal Zn at 3.03 Å", "moved_from_there_Å": 0.45, "in_the_perfect_film_in_r²SCAN": {"C_Q_MHz": 16.7, "η": 0.9}, "C_Q_MHz": {"r²SCAN": 55.0, "LAK": 56.0, "HSE06": 55.5}, "η": {"r²SCAN": 0.22, "LAK": 0.21, "HSE06": 0.23}}], "other_atoms_within_4_Å": {"columns": "the atom (and its neighbours), its distance from the defect in Å, C_Q in MHz in the perfect film in r²SCAN, the same here in r²SCAN, LAK and HSE06, and η here in r²SCAN", "rows": ["O 100 (In2Zn2) 2.41 2.65 2.94 2.88 3.06 0.65", "In 16 (6 O, was 7 O) 2.45 126 -168 -166 -177 0.30", "O 150 (InZn3) 2.73 2.79 -2.44 -2.32 -2.45 0.70", "Zn 61 (4 O) 2.74 -15.5 28.3 28.8 29.0 0.70", "In 23 (5 O) 2.83 237 -98 -99 -101 0.82", "Zn 63 (4 O) 2.85 18.5 20.7 21.1 21.0 0.48", "O 142 (InZn2) 2.88 3.49 3.31 3.06 3.46 0.65", "Zn 59 (4 O) 2.94 -18.1 -22.0 -22.4 -23.0 0.96", "O 75 (In2Zn2) 3.09 4.79 5.18 4.89 5.40 0.31", "O 88 (In3Zn) 3.10 -2.53 -3.25 -3.07 -3.33 0.32", "O 147 (InZn3) 3.14 -2.99 -2.61 -2.47 -2.77 0.80", "O 87 (In4) 3.24 -1.60 -1.73 -1.65 -1.81 0.59", "O 124 (In2Zn2) 3.33 -2.82 -2.52 -2.36 -2.76 0.60", "O 149 (Zn4) 3.36 -2.06 2.66 2.64 2.68 0.39", "Zn 43 (4 O) 3.49 14.5 -15.6 -15.8 -16.1 0.97", "Zn 47 (4 O) 3.57 -21.9 -23.9 -24.3 -25.2 0.32", "O 89 (In3Zn) 3.67 -2.19 -2.19 -2.00 -2.35 0.77", "In 4 (6 O) 3.76 163 -182 -180 -190 0.95", "O 95 (In2Zn2) 3.85 1.82 -1.95 -1.91 -2.05 0.53", "O 103 (In2Zn2) 3.88 -2.71 -2.98 -2.76 -3.13 0.56"]}, "run_times": ["r²SCAN ground state, with core levels and field gradients, in VASP, 2 runs (161 to 162 atoms): 746 to 951 s each on 16 vCPUs (AMD EPYC, Intel Xeon).", "LAK ground state, with core levels and field gradients, in VASP (161 atoms): 700 s on 16 vCPUs (AMD EPYC).", "HSE06 ground state, with core levels and field gradients, in VASP (161 atoms): 2,352 s on 16 vCPUs (AMD EPYC)."]}